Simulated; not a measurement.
{"formula": "Cd4Be3Si3O12Te", "space_group": "P-43n", "property": "Bader charges", "method": {"name": "r²SCAN, with Bader's analysis of the density", "program": "our DFT code", "known_error": "In our tests on over 100 crystals, our DFT code's and VASP's mean charges of an element differed by 0.01 e in the median, and by about 0.3 e at most, in perchlorates, where our DFT code's match a calculation with all the electrons."}, "notes": ["A Bader charge is not an oxidation state: in a salt it's usually smaller, and in an alloy it also counts how the atoms share the space.", "Our own script averages the atoms' charges, and gives any maximum of the density on a bond between two like atoms of a non-metal or metalloid to those atoms.", "The values leave out spin–orbit coupling.", "The remaining notes are on the crystal's structure and ground state.", "The gap in r²SCAN is typically 20 to 30% too narrow, by our tests.", "With spin–orbit coupling a gap in r²SCAN is usually too narrow, so it needn't be nearer the real one than the gap without."], "caution": "The crystal's structure or ground state is in some doubt; see the notes after the results.", "values": {"mean_charges_e": {"Cd": 1.18, "Be": 1.77, "Si": 3.32, "O": -1.62, "Te": -0.59}, "mean_basin_volumes_Å3": {"Cd": 17.8, "Be": 1.4, "Si": 2.8, "O": 15.8, "Te": 43.8}}, "structure": {"cell": {"a": 8.591}, "sites": [["Cd", "8e", 0.1857, 0.1857, 0.1857], ["Be", "6c", 0.25, 0.5, 0], ["Si", "6d", 0.25, 0, 0.5], ["O", "24i", 0.0626, 0.3538, 0.6464], ["Te", "2a", 0, 0, 0]], "relaxed_in": "r²SCAN", "starting_structure": "a calculated one from the Materials Project"}, "ground_state": {"method": "r²SCAN", "program": "our DFT code", "energy_above_hull_meV_per_atom": 0, "magnetic_order": "none"}, "notes_on_the_results": {"notes": ["The remaining notes are on the crystal's structure and ground state.", "The ground state's band edges weren't searched for again with spin–orbit coupling, so its gap with that may be too wide."]}, "run_times": {"this_property": ["Our DFT code, r²SCAN single point with Bader charges (46 atoms, 54 k-points): 69 s on 4 vCPUs (AMD EPYC)."]}}